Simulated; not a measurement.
{"formula": "U2N2S", "space_group": "P-3m1", "property": "magnetic ground state among collinear orders", "method": {"name": "r²SCAN", "program": "dft", "known_error": "On compounds of Ce, Yb and the actinides in our tests, it told rightly whether a magnet has a net moment or is an antiferromagnet in 29 of 41, and gave moments to 30 of 43 that have no magnetic order."}, "notes": ["The moments are spins alone, and a site's is that within a sphere whose radius is about 0.4 of its atom's shortest bond.", "The values with spin–orbit coupling rest on a further run, with no atom moved and the spins started along c. All the others leave it out.", "A partly filled 5f shell has several states in r²SCAN, and a calculation can end in one that is up to 0.1 eV per atom above the lowest, with another gap and another ranking of the magnetic orders. In our tests, r²SCAN's volumes for metals with moments on uranium ran from 4% too small to 7% too large. In our tests against measurement, r²SCAN bound U₂N₃ too strongly, by 0.12 to 0.15 eV per atom, though it had UN's formation energy right.", "The moments on uranium are the spins alone, without the orbital moment, which opposes the spin and is usually as large or larger. The real moments on uranium, and their order, may be quite different, and in many such metals they vanish.", "DFT can miss strong correlation in the 5f bands of uranium, so the real states at the Fermi level may be quite different.", "r²SCAN can give a metal moments that are too large, or that the real one lacks, and can choose the wrong order."], "caution": "Some of these results are doubtful; see the notes after them.", "structure": {"cell": {"a": 3.812, "c": 6.742}, "sites": [["U", "2d", "1/3", "2/3", 0.2879], ["N", "2d", "1/3", "2/3", 0.6306], ["S", "1a", 0, 0, 0]], "relaxed_in": "r²SCAN", "starting_structure": "a calculated one from the Materials Project"}, "values": {"magnetic_order": "antiferromagnetic", "kind_of_order_is_decided_in_this_method": true, "net_moment_μB_per_formula_unit": 0.0, "site_moments_μB": {"U": [1.51, -1.51], "N": [0.12, -0.12]}, "with_spin_orbit": {"sizes_of_spin_moments_μB": {"U": 1.35}}, "without_it_on_the_same_k_points": {"sizes_of_spin_moments_μB": {"U": 1.51}}, "list_of_orders": [{"order": "the ground state's order (spins opposed in none of the U–U pairs at 3.61 Å, all at 4.45 Å and all at 5.87 Å)", "energy_meV_per_magnetic_atom": -9.5}, {"order": "parallel spins", "energy_meV_per_magnetic_atom": 0}, {"order": "spins opposed in 1/3 of the U–U pairs at 3.61 Å, 2/3 at 4.45 Å and none at 5.87 Å", "energy_meV_per_magnetic_atom": 47}, {"order": "spins opposed in 1/3 of the U–U pairs at 3.61 Å, 1/3 at 4.45 Å and all at 5.87 Å", "energy_meV_per_magnetic_atom": 68}]}, "measured": ["The measured ordered moment of its U atoms is 1.4 μB, at 4 K, by neutron diffraction (Leciejewicz et al., Journal of Physics C: Solid State Physics, 1975). In U the orbital moment opposes the spin and is often the larger, so the measured moment can't be compared with a calculated spin, and any nearness of the two is chance. The order that was measured isn't listed here, so this moment says nothing for or against the calculated order.", "An ordered moment that is measured by neutrons includes the orbital part, and in an antiferromagnet is lowered by zero-point fluctuations of the spins, while a calculated one is the spin within a sphere."], "ground_state": {"method": "r²SCAN", "program": "dft", "energy_above_hull_meV_per_atom": 0}, "notes_on_the_results": {"notes": ["By their coarse meshes of k-points, the list's energies can be several meV off.", "Spins are parallel out to 3.81 Å, and opposed in all of the U–U pairs at 4.46 Å and in none at 5.25 Å. The spins form (001) layers 2.9 to 3.9 Å apart, two up and two down. The pairs that S bridges at over 140° are U–S–U at 5.87 Å (180°), all opposed.", "This is the lowest state found from 13 collinear starts. The list's distances and energies, per U, are from rougher runs with fewer k-points, on the structure relaxed from parallel spins. With the two compared states relaxed and with the full k-points, this state lies 10.2 meV per U below parallel spins. The list leaves out further states, from +85 up."]}}